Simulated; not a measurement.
{"guest": "Si", "face": "Pd(111)", "about": "Si in place of Pd, from the face inwards. That bears on whether it gathers at the face of a growing film of Pd, or is buried in it.", "method": "Plane-wave PAW DFT in VASP 6.6.1, with its usual datasets at 450 eV. rev-vdW-DF2 made the structures, from the proposals of the learned potential PET-MAD. RPBE, BEEF-vdW and r²SCAN+rVV10 are single points on those, with all lengths scaled to each one's own lattice. The face is an ideal one, in a small cell with no other defect, and energies are electronic unless they say otherwise. The slab is Pd54, 11.3 Å thick with its lowest 18 atoms held, in a cell of 0.60 nm² by 24.8 Å. Its k-mesh is 3×3 for structures and 4×4 shifted for energies, which are extrapolated from a Gaussian smearing of 0.2 eV, and have a dipole correction. The slab's runs have no spin, and each state was tested for a magnet from one start in rev-vdW-DF2. Against rev-vdW-DF2's, lengths are +1.8% in RPBE, +1.8% in BEEF-vdW, -0.3% in r²SCAN+rVV10. The guest is counted from solid Si, and the atom that it replaces from solid Pd.", "search": "One Pd atom was replaced in each of 3 of its planes. At each site, PET-MAD relaxed 32 starts up to 1.5 Å off the site, and DFT the lowest one or two that stayed within 2.4 Å of it and left the other atoms on theirs. Any structure in which whole planes of the film had slid was set aside, even if lower, since these values are for the unfaulted film. The guest may be lower between the atoms, on top of the face, or where a neighbour has filled the site, none of which is sought here, and nor is any barrier.", "known_errors": ["Our check against measurements, mostly quoted ones, had only lone atoms in pure metals, with no halogen and only two on a lattice site. It added the interstitials' zero-point energies. For the deepest H's energy against the enthalpy of solution in the bulk, in 14 cases (H), rev-vdW-DF2 was off by a mean 0.11 eV (24% of their mean size), and by 21% in the changes between them, which met our mark. The first figure is 42% in RPBE, 52% in BEEF-vdW and 23% in r²SCAN+rVV10. For the face's state against the deepest, beside the enthalpy of segregation, in 15 cases (C, S, Si and H), rev-vdW-DF2 was off by a mean 0.29 eV (23% of their mean size), and by 56% in the changes between them, which missed our mark. The first figure is 25% in RPBE, 25% in BEEF-vdW and 30% in r²SCAN+rVV10. Those on a lattice site were off by 0.70 eV (50%) and 0.75 eV (79%), against measurements that we had marked beforehand as weak.", "In random samples, the differences between a case's states and tops moved by a mean 0.01 eV (1% of their mean size) and at most 0.10 eV, in 174 cases, with two more k-points each way in rev-vdW-DF2. Lone atoms' formation energies then moved by a mean 0.01 eV (1% of their mean size) and at most 0.14 eV, in 171 cases. The Bader charges' grid wasn't tested.", "Our DFT code, a second code with its own datasets, differed on the energies between states and tops by a mean 0.02 eV (1% of their mean size) and at most 0.14 eV, in 122 cases, and in r²SCAN+rVV10 by a mean 0.02 eV (1% of their mean size) and at most 0.15 eV, in 122 cases. It didn't repeat the formation energies.", "On lattice sites, a larger slab moved those differences in rev-vdW-DF2 by a mean 0.11 eV (13% of their mean size) and at most 0.53 eV, in 18 cases, and the formation energies by a mean 0.09 eV (5% of their mean size) and at most 0.59 eV, in 20 cases.", "Between the atoms, a larger slab moved those differences in rev-vdW-DF2 by a mean 0.08 eV (4% of their mean size) and at most 0.37 eV, in 9 cases, and the formation energies by a mean 0.05 eV (4% of their mean size) and at most 0.20 eV, in 9 cases.", "With three times the starts, on the same potential, 1 of 119 states and 1 of 15 tops were new or over 0.05 eV lower."], "sites": [{"site_under_the_outermost_atoms_Å": 0.0, "the_guest_lies": "in the site", "formation_energy_eV": {"rev-vdW-DF2": -2.16, "RPBE": -2.01, "BEEF-vdW": -1.96, "r²SCAN+rVV10": -2.25, "range": "0.29 eV, 14% of their mean size", "signs": "agree"}, "energy_over_that_at_4.5_Å_eV": {"rev-vdW-DF2": -0.22, "RPBE": -0.18, "BEEF-vdW": -0.19, "r²SCAN+rVV10": -0.26, "range": "0.08 eV, 38% of their mean size", "signs": "agree"}, "in_rev-vdW-DF2": {"move_off_the_site_Å": 0.34, "height_over_the_clean_face's_outermost_atoms_Å": -0.34, "nearest_neighbours_Å": {"Pd": [2.48, 2.48, 2.48, 2.72, 2.72, 2.72, 2.73, 2.73, 2.73]}, "bader_charge_e": 0.7, "largest_move_of_a_film_atom_Å": 0.07, "it_and_its_neighbours_Å": "Si 0.00 0.00 -0.34; Pd 0.00 -1.59 -2.24; Pd 1.38 0.80 -2.24; Pd -1.38 0.80 -2.24; Pd 2.70 0.00 0.02; Pd -1.35 2.34 0.02; Pd -1.35 -2.34 0.02; Pd 1.35 -2.34 0.02; Pd -2.70 0.00 0.02; Pd 1.35 2.34 0.02"}}, {"site_under_the_outermost_atoms_Å": 2.3, "the_guest_lies": "in the site", "formation_energy_eV": {"rev-vdW-DF2": -2.01, "RPBE": -1.9, "BEEF-vdW": -1.83, "r²SCAN+rVV10": -2.08, "range": "0.25 eV, 13% of their mean size", "signs": "agree"}, "energy_over_that_at_4.5_Å_eV": {"rev-vdW-DF2": -0.07, "RPBE": -0.07, "BEEF-vdW": -0.06, "r²SCAN+rVV10": -0.08, "range": "0.02 eV, of values near zero", "signs": "agree"}, "in_rev-vdW-DF2": {"move_off_the_site_Å": 0.12, "height_over_the_clean_face's_outermost_atoms_Å": -2.14, "nearest_neighbours_Å": {"Pd": [2.59, 2.59, 2.61, 2.7, 2.71, 2.72, 2.74, 2.74, 2.75, 2.79, 2.8, 2.82]}, "bader_charge_e": 0.76, "largest_move_of_a_film_atom_Å": 0.09, "it_and_its_neighbours_Å": "Si 0.00 0.00 -2.14; Pd 1.35 -0.77 -0.07; Pd 0.00 1.57 -0.08; Pd -1.35 -0.77 -0.05; Pd -1.35 -2.34 -2.28; Pd -2.70 0.02 -2.28; Pd 1.38 -2.34 -2.28; Pd 2.74 0.02 -2.28; Pd -1.35 2.38 -2.28; Pd 1.37 2.38 -2.28; Pd 0.02 -1.54 -4.47; Pd -1.34 0.80 -4.47; Pd 1.37 0.80 -4.47"}}, {"site_under_the_outermost_atoms_Å": 4.5, "the_guest_lies": "in the site", "formation_energy_eV": {"rev-vdW-DF2": -1.94, "RPBE": -1.83, "BEEF-vdW": -1.77, "r²SCAN+rVV10": -2.0, "range": "0.23 eV, 12% of their mean size", "signs": "agree"}, "in_rev-vdW-DF2": {"move_off_the_site_Å": 0.02, "height_over_the_clean_face's_outermost_atoms_Å": -4.49, "nearest_neighbours_Å": {"Pd": [2.65, 2.66, 2.67, 2.72, 2.73, 2.73, 2.73, 2.73, 2.73, 2.73, 2.73, 2.74]}, "bader_charge_e": 0.7, "largest_move_of_a_film_atom_Å": 0.09, "it_and_its_neighbours_Å": "Si 0.00 0.00 -4.49; Pd -1.35 -0.78 -2.34; Pd 1.36 -0.78 -2.34; Pd 0.00 1.57 -2.34; Pd -2.72 0.00 -4.53; Pd 0.00 -1.56 -6.73; Pd 1.37 2.36 -4.53; Pd -1.35 0.79 -6.73; Pd -1.36 -2.36 -4.53; Pd 1.36 -2.36 -4.53; Pd -1.36 2.36 -4.53; Pd 2.73 0.00 -4.53; Pd 1.36 0.79 -6.73"}}], "run_times": ["rev-vdW-DF2 single points on a crystal at several volumes in VASP, 2 runs (1 to 2 atoms): 374 to 395 s each on 16 vCPUs (AMD EPYC).", "RPBE single points on a crystal at several volumes in VASP, 2 runs (1 to 2 atoms): 23 to 25 s each on 16 vCPUs (AMD EPYC).", "BEEF-vdW single points on a crystal at several volumes in VASP, 2 runs (1 to 2 atoms): 225 to 395 s each on 16 vCPUs (AMD EPYC, Intel Xeon).", "r²SCAN+rVV10 single points on a crystal at several volumes in VASP, 2 runs (1 to 2 atoms): 84 to 367 s each on 16 vCPUs (AMD EPYC).", "a search with the learned potential PET-MAD, 4 runs (54 atoms): 36 to 73 s each on 16 vCPUs (AMD EPYC, Intel Xeon).", "rev-vdW-DF2 relaxation of a slab in VASP, with the learned potential PET-MAD choosing the steps, 6 runs (54 atoms): 638 to 1,214 s each on 16 vCPUs (AMD EPYC).", "rev-vdW-DF2 single point on a slab in VASP, with Bader's charges by critic2, 4 runs (54 atoms): 555 to 716 s each on 16 vCPUs (AMD EPYC).", "RPBE, BEEF-vdW and r²SCAN+rVV10 single points on a slab in VASP, 4 runs (54 atoms): 1,892 to 3,027 s each on 16 vCPUs (AMD EPYC, Intel Xeon).", "rev-vdW-DF2 test for spin in VASP, 4 runs (54 atoms): 1,573 to 2,493 s each on 16 vCPUs (AMD EPYC, Intel Xeon)."]}